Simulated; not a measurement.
{"formula": "La7AsN5", "space_group": "Cmcm", "property": "band gap", "method": {"name": "HSE06, without phonons or spin–orbit coupling", "program": "dft", "known_error": "In our tests HSE06 closed several narrow gaps, of up to 0.3 eV, and an optical one of 0.75 eV. A zero can also be false where the real crystal has a lower symmetry."}, "notes": ["The calculation keeps the crystal's symmetry, so it could miss a gap that needs orbitals or charges to order, or atoms to pair."], "structure": {"cell": {"a": 3.86, "b": 12.508, "c": 22.567}, "sites": [["La", "4c", 0, 0.4889, 0.25], ["La", "8f", 0, 0.0835, 0.6023], ["La", "8f", 0, 0.1813, 0.1636], ["La", "8f", 0, 0.3629, 0.5316], ["As", "4c", 0, 0.8036, 0.25], ["N", "4a", 0, 0, 0], ["N", "8f", 0, 0.2772, 0.0725], ["N", "8f", 0, 0.4466, 0.6419]], "relaxed_in": "r²SCAN", "starting_structure": "a guess, made by putting other elements into another crystal's structure, and relaxing or resizing it with learned potentials"}, "values": {"band_gap_eV": 0.0}, "ground_state": {"method": "r²SCAN", "program": "dft", "energy_above_hull_meV_per_atom": 9, "band_gap_eV": 0.0, "magnetic_order": "none"}, "run_times": {"this_property": ["HSE06 single point with band energies (26 atoms, 24 k-points, bands at 7 k-points): 41 s on 32 vCPUs (AMD EPYC)."]}}